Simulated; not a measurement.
{"formula": "SrZnOS", "space_group": "Cmcm", "property": "effective masses", "method": {"name": "r²SCAN without spin–orbit coupling or phonons, as the bare bands' conductivity masses, averaged over each edge's carriers at 300 K", "program": "The DFT code and BoltzTraP2 26.3.1", "known_error": "In our tests against HSE06 with spin–orbit coupling, r²SCAN's mean masses were 8% off for the electrons of 12 semiconductors and 13% off for the holes of nine, which were mostly too light."}, "notes": ["A carrier's mass is the harmonic mean over directions.", "The distance to the next band is the least at one k-point, among the states within 0.1 eV of the edge.", "Coordinates of k are in the reciprocal axes of the conventional cell.", "The remaining notes are on the crystal's structure and ground state.", "The gap in r²SCAN is typically 20 to 30% too narrow, by our tests."], "structure": {"cell": {"a": 3.827, "b": 12.439, "c": 5.908}, "sites": [["Sr", "4c", 0, 0.3972, 0.25], ["Zn", "4c", 0, 0.1043, 0.25], ["O", "4a", 0, 0, 0], ["S", "4c", 0, 0.7033, 0.25]], "relaxed_in": "r²SCAN", "starting_structure": "a calculated one from the Open Quantum Materials Database"}, "values": {"electron_mass_mₑ": 0.37, "electron_masses_by_direction_mₑ": {"along a": 0.24, "along b": 0.43, "along c": 0.6}, "electron_density_of_states_mass_mₑ": 0.61, "effective_density_of_conduction_states_at_300_K_per_cm3": 1.2e+19, "conduction_bottom_at": "zone-boundary point k = (0, 1, 0)", "distance_to_the_next_conduction_band_eV": 0.84, "hole_mass_mₑ": 0.8, "hole_masses_by_direction_mₑ": {"along c": 0.41, "along b": 1.4, "along a": 1.7}, "hole_density_of_states_mass_mₑ": 0.93, "effective_density_of_valence_states_at_300_K_per_cm3": 2.3e+19, "valence_top_at": "Γ", "distance_to_the_next_valence_band_eV": 0.34}, "ground_state": {"method": "r²SCAN", "program": "dft", "energy_above_hull_meV_per_atom": 26, "magnetic_order": "none"}, "notes_on_the_results": {"notes": ["The conduction band comes within 0.02 eV of its bottom at Γ too.", "The remaining notes are on the crystal's structure and ground state.", "The crystal lies 26 meV per atom above another structure of this formula, one from OQMD in space group P6_3mc."]}, "run_times": {"this_property": ["r²SCAN single point with band energies, 3 runs (8 atoms, 72 k-points): from 12 s (bands at 83 k-points) to 19 s (bands at 153 k-points) on 4 vCPUs (Intel Xeon), summing to 47 s.", "r²SCAN single point with band energies, 3 runs (8 atoms, 72 k-points): from 6 s to 10 s (both of those: bands at 320 k-points) on 16 vCPUs (Intel Xeon), summing to 24 s.", "BoltzTraP2, band interpolation and Boltzmann transport (8 atoms, 3 bands, 626 irreducible k-points): 25 s on 4 vCPUs (Intel Xeon).", "Together these used 11 vCPU-minutes."]}}